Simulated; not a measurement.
{"title": "Ti dissolved in Zr", "series": ["Guests in Zr, on the host's site", "Ti in elemental metals, on the host's site"], "method": "Plane-wave PAW DFT in our DFT code, in a neutral periodic cell of the ideal crystal, of fixed size, at 0 K, with no zero-point energy or spin–orbit coupling. The learned potential PET-MAD-S 1.6 proposed starting structures, and gives none of the values. r²SCAN relaxed them with quicker settings: a 2×2×2 k-mesh, a smearing of 0.2 eV, coarser grids, larger cores for a host's late metals, and plane waves that fade out around 390 eV. r²SCAN's energies are single points at those structures, on a 5×5×4 mesh (interpolated from a coarser one) with that cutoff at 390 eV and a search for lower electronic and magnetic states, and are extrapolated from a smearing of 0.1 eV to none. PBEsol, RPBE and optB86b-vdW gave single points on the coarse mesh, with spin only where r²SCAN has moments and with those structures stretched to each one's own lattice, and take r²SCAN's correction for the mesh.", "definitions": "A solution energy is that of putting one guest atom in the crystal, and is positive where that costs energy. The guest comes from hexagonal close-packed Ti. A removed host atom joins the host. A relaxation volume is by how much the defect would swell the crystal at a fixed shape (which the bulk modulus also assumes), from the cell's pressure. The strain energy is roughly what that swelling would take off the solution energy, and hasn't been taken off. A route's highest saddle includes the making of any vacancy, and so is its activation energy in equilibrium, along its easiest direction. Routes and sites that aren't listed aren't compared, and may be lower.", "known_errors": "These solution energies haven't been checked against measurements. In metals, solutes' activation energies by vacancies were on average 6% off the measured ones, and their differences 74%. That misses our mark for the differences. In tests, a final mesh 1.6 times as dense moved 9 solution energies by 0.03 eV on average (0.9% of their size, and 0.06 eV at most). Cells of twice the size moved 15 solution energies by 0.05 eV on average (1.4% of their size, and 0.19 eV at most). VASP in our DFT code's place moved 9 solution energies by 0.01 eV on average (0.3% of their size, and 0.03 eV at most).", "host": {"name": "Zr", "structure": "hexagonal close-packed", "space_group": "P6_3/mmc (194)", "r²SCAN lattice constants, Å": [3.245, 3.245, 5.155], "r²SCAN bulk modulus, GPa": 95, "supercell": "96 sites, at least 12.98 Å from their images"}, "sites": {"on the Zr site": {"solution energy, eV": {"r²SCAN": 0.21, "PBEsol": 0.19, "RPBE": 0.18, "optB86b-vdW": 0.19}, "agreement": "r²SCAN, PBEsol, RPBE and optB86b-vdW put it from 0.18 to 0.21 eV, a spread of 14% of r²SCAN's value.", "in r²SCAN": {"guest's nearest atoms' distances, Å": {"Zr": [3.13, 3.13, 3.14, 3.14, 3.14, 3.14, 3.21, 3.21, 3.21, 3.21, 3.21, 3.21]}, "guest's moment, μB": 0.0, "relaxation volume, Å³": -6.2, "those distances in the perfect crystal, Å": {"Zr": [3.19, 3.19, 3.19, 3.19, 3.19, 3.19, 3.24, 3.24, 3.24, 3.24, 3.24, 3.24]}, "guest's distance from the site, Å": 0.0, "largest move of a host atom, Å": 0.05, "strain energy of the fixed cell, eV": 0.01, "atoms around the guest (x y z from it, Å)": "Zr 0.00 1.84 -2.54; Zr -1.59 -0.92 -2.54; Zr -1.59 -0.92 2.54; Zr 0.00 1.84 2.54; Zr 1.59 -0.92 -2.54; Zr 1.59 -0.92 2.54; Zr 1.59 -2.78 0.00; Zr 1.61 2.77 0.00; Zr -3.21 0.01 0.00; Zr -1.62 2.77 0.00; Zr 3.21 0.01 0.00; Zr -1.59 -2.78 0.00"}}}, "compared": {"each route's highest saddle over the guest on its lowest site, eV": {"by vacancies": {"r²SCAN": 3.09, "PBEsol": 2.98, "RPBE": 2.88, "optB86b-vdW": 2.98}}}, "run_times": ["r²SCAN relaxation of the perfect supercell, in our DFT code (96 atoms): 91 s on 16 vCPUs (AMD EPYC).", "r²SCAN single points at the full cutoff, on the fine mesh with a search for lower electronic states, and on the coarse mesh, in our DFT code, 2 runs (96 atoms): 557 to 1,578 s each on 16 vCPUs (AMD EPYC, Intel Xeon).", "single points in PBEsol, RPBE, optB86b-vdW, in our DFT code, 2 runs (96 atoms): 147 to 156 s each on 8 vCPUs (AMD EPYC).", "relaxations of a reference crystal or molecule in each functional, in our DFT code, 4 runs (2 atoms): 6 to 13 s each on 8 vCPUs (AMD EPYC).", "a search for single sites' forms with the learned potential PET-MAD-S 1.6, which only proposes structures (96 atoms): 71 s on 4 vCPUs (AMD EPYC).", "r²SCAN relaxations of one site, in our DFT code (96 atoms): 239 s on 8 vCPUs (AMD EPYC)."]}